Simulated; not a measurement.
{"formula": "RaGa2", "space_group": "P6/mmm", "property": "relaxed structure and formation energy", "method": {"name": "r²SCAN", "program": "dft", "known_error": "On alloys and other crystals with few anions or none in our tests, it missed measured formation enthalpies by 0.05 eV per atom and volumes by 1.5% on average."}, "notes": ["A learned potential took the relaxation's first steps, and DFT finished it. No distortion of lower symmetry was looked for, except any that an order of spins or orbitals brings, so the crystal may be unstable against one.", "The values with spin–orbit coupling rest on a further run, with no atom moved. All the others leave it out.", "The hull is built from a list of measured and predicted phases of these elements, in the same method. Most of those were relaxed by a learned potential and then loosely by DFT, which in a few left the potential's cell as it was.", "The states at the Fermi level are averaged over about 0.1 eV.", "The formation energy is relative to bcc Ra and α-Ga.", "Rough estimates, from structures that learned potentials relaxed, put some other structures of this formula higher, and DFT didn't calculate them.", "Nearly all the compounds of Ra from which the hull is built are copies of like elements' compounds, so a missing competing phase is likelier than usual.", "Radium has no stable isotope, so this crystal is radioactive."], "values": {"formation_energy_eV_per_atom": -0.464, "energy_above_hull_meV_per_atom": 0, "cohesive_energy_eV_per_atom": 2.84, "band_gap_eV": 0.0, "states_at_fermi_level_per_eV_per_atom": 0.61, "unenhanced_sommerfeld_coefficient_mJ_per_K2_per_mol_of_atoms": 1.43, "density_g_per_cm3": 6.62, "volume_Å3_per_atom": 30.56, "magnetic_order": "none", "formation_energy_with_spin_orbit_eV_per_atom": -0.472, "band_gap_with_spin_orbit_eV": 0.0, "states_at_fermi_level_with_spin_orbit_per_eV_per_atom": 0.54, "dimensions_of_bonding": 3, "is_polar": false, "nearest_neighbours_Å": {"Ga–Ga": 2.58, "Ra–Ga": 3.7}, "neighbours": {"Ra": "12 Ga at 3.70 Å and 6 Ra at 4.47 Å", "Ga": "3 Ga at 2.58 Å and 6 Ra at 3.70 Å"}, "lowest_mixture_of_other_formulas": [{"formula": "Ra5Ga9", "space_group": "Cmcm", "share_of_atoms": 0.718, "formation_energy_eV_per_atom": -0.414, "structure_is_by_analogy": true}, {"formula": "Ra3Ga8", "space_group": "Immm", "share_of_atoms": 0.282, "formation_energy_eV_per_atom": -0.422, "structure_is_by_analogy": true}], "energy_above_that_mixture_meV_per_atom": -47}, "structure": {"cell": {"a": 4.468, "c": 5.302}, "sites": [["Ra", "1a", 0, 0, 0], ["Ga", "2d", "1/3", "2/3", 0.5]], "relaxed_in": "r²SCAN", "before_relaxation": {"source": "a guess, made by putting other elements into another crystal's structure, with its cell estimated from like compounds, by learned potentials and a fit to DFT's volumes", "space_group": "P6/mmm", "cell": {"a": 4.485, "c": 5.235}, "sites": [["Ra", "1a", 0, 0, 0], ["Ga", "2d", "1/3", "2/3", 0.5]]}}, "notes_on_the_results": {"notes": ["The relaxed crystal is itself among the listed phases, one built by analogy with a form of BaGa₂.", "No moments survive from a start with parallel spins."]}, "run_times": {"relaxation_and_ground_state": ["The learned potential PET-MAD, first guess at the structure, which DFT may not use (3 atoms): 13 s on 4 vCPUs (AMD EPYC).", "r²SCAN single point, 3 runs (3 atoms): from 5 s (448 k-points, light settings) to 10 s (448 k-points, spin-polarised, light settings) on 4 vCPUs (Intel Xeon), summing to 25 s.", "r²SCAN relaxation (3 atoms, 448 k-points, 4 steps): 16 s on 4 vCPUs (Intel Xeon).", "r²SCAN relaxation (3 atoms, 2,925 k-points, 4 steps): 23 s on 16 vCPUs (Intel Xeon).", "r²SCAN single point with band energies (3 atoms, 648 k-points, bands at 209 k-points): 17 s on 4 vCPUs (Intel Xeon).", "r²SCAN single point with density of states (3 atoms, 1,859 k-points): 20 s on 4 vCPUs (Intel Xeon).", "r²SCAN+SOC single point with density of states (3 atoms, 1,859 k-points): 26 s on 16 vCPUs (Intel Xeon).", "Together these used 19 vCPU-minutes."]}}